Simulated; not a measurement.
{"formula": "Y2HfO5", "space_group": "Pnma", "property": "electric field gradients and quadrupole couplings", "method": {"name": "r²SCAN", "program": "dft", "known_error": "In our tests on 74 crystals, 83 quadrupole couplings of various elements lay typically 10% from the measured ones, and within 25% four times in five, though small ones can be far off."}, "notes": ["The gradients are for atoms at rest. Vzz is the tensor's principal value of largest size. A coupling is the size of eQVzz/h, for the isotope's tabulated quadrupole moment Q (Stone, IAEA, INDC(NDS)-0833, 2021). A site's number counts its element's sites in the structure's order.", "Spin–orbit coupling is left out, which can move the gradients at and beside Hf. In our tests it moved some heavy elements' by next to nothing, and Bi's in Bi₂Se₃ by over half.", "The remaining notes are on the crystal's structure and ground state.", "The gap in r²SCAN is typically 20 to 30% too narrow, by our tests."], "caution": "Some of these results are doubtful; see the notes after them.", "structure": {"cell": {"a": 10.605, "b": 3.724, "c": 11.491}, "sites": [["Y", "4c", 0.1281, 0.25, 0.2265], ["Y", "4c", 0.1301, 0.25, 0.5609], ["Hf", "4c", 0.1625, 0.25, 0.8904], ["O", "4c", 0.2347, 0.25, 0.0543], ["O", "4c", 0.2436, 0.25, 0.7332], ["O", "4c", 0.2627, 0.25, 0.392], ["O", "4c", 0.4848, 0.25, 0.6496], ["O", "4c", 0.5001, 0.25, 0.1055]], "relaxed_in": "r²SCAN", "starting_structure": "a calculated one from the Materials Project"}, "values": {"sites": {"Y1": {"Vzz_1e21_V_per_m2": 5.69, "asymmetry": 0.4}, "Y2": {"Vzz_1e21_V_per_m2": 6.68, "asymmetry": 0.11}, "Hf": {"Vzz_1e21_V_per_m2": -25.1, "asymmetry": 0.53, "isotope": "177Hf", "quadrupole_coupling_size_MHz": 2049, "highest_NQR_line_MHz": 426}, "O1": {"Vzz_1e21_V_per_m2": 1.74, "asymmetry": 0.66, "Vzz_axis": "at 88° to its shortest bond (to Hf)", "isotope": "17O", "quadrupole_coupling_size_MHz": 1.08, "highest_NQR_line_MHz": 0.301}, "O2": {"Vzz_1e21_V_per_m2": 1.87, "asymmetry": 0.25, "Vzz_axis": "at 76° to its shortest bond (to Hf)", "isotope": "17O", "quadrupole_coupling_size_MHz": 1.16, "highest_NQR_line_MHz": 0.344}, "O3": {"Vzz_1e21_V_per_m2": -2.18, "asymmetry": 0.21, "Vzz_axis": "along c", "isotope": "17O", "quadrupole_coupling_size_MHz": 1.35, "highest_NQR_line_MHz": 0.401}, "O4": {"Vzz_1e21_V_per_m2": -2.72, "asymmetry": 0.66, "Vzz_axis": "at 22° to its shortest bond (to Hf)", "isotope": "17O", "quadrupole_coupling_size_MHz": 1.68, "highest_NQR_line_MHz": 0.471}, "O5": {"Vzz_1e21_V_per_m2": -1.81, "asymmetry": 0.81, "Vzz_axis": "along a", "isotope": "17O", "quadrupole_coupling_size_MHz": 1.12, "highest_NQR_line_MHz": 0.306}}}, "ground_state": {"method": "r²SCAN", "program": "dft", "energy_above_hull_meV_per_atom": 72, "magnetic_order": "none"}, "notes_on_the_results": {"notes": ["By Löwdin's projections, O2's p orbital along the axis of Vzz holds 1.66 electrons, and the two across it 1.67 each on average; O3's p orbital along the axis of Vzz holds 1.69 electrons, and the two across it 1.65 each on average; O4's p orbital along the axis of Vzz holds 1.68 electrons, and the two across it 1.67 each on average. These counts move charge from anions to cations, so they compare only between sites with like neighbours, and to about 0.03 electron. In our tests an imbalance of under 0.2 electron followed the gradient poorly.", "Where the asymmetry is near 1, Vzz's sign and axis say little.", "The remaining notes are on the crystal's structure and ground state.", "Another structure of this formula, one from the Materials Project in space group Pnma too but with its atoms arranged differently, lies 40 meV per atom below the crystal."]}, "run_times": {"this_property": ["r²SCAN single point with electric field gradients (32 atoms, 90 k-points): 19 s on 16 vCPUs (AMD EPYC).", "r²SCAN single point (32 atoms, 90 k-points): 22 s on 16 vCPUs (AMD EPYC).", "Together these used 11 vCPU-minutes."]}}